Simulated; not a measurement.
{"title": "Diffusion of Ge through Nb₂N, by Nb vacancies", "series": ["Ge in conducting nitrides, on a metal's site", "Guests in Nb₂N, on the Nb site"], "method": "Plane-wave PAW DFT in our DFT code, in a neutral periodic cell of the ideal crystal, of fixed size, at 0 K, with no zero-point energy or spin–orbit coupling. The learned potentials PET-MAD-S 1.6 and PET-OMat-S 1.0 proposed starting structures, and give none of the values. r²SCAN relaxed them with quicker settings: a 2×2×2 k-mesh, a smearing of 0.2 eV, coarser grids, larger cores for a host's late metals, and plane waves that fade out around 390 eV. r²SCAN's energies are single points at those structures, on a 6×6×6 mesh (interpolated from a coarser one) with that cutoff at 510 eV and a search for lower electronic and magnetic states, and are extrapolated from a smearing of 0.1 eV to none. PBEsol, RPBE and optB86b-vdW gave single points on the coarse mesh, with spin only where r²SCAN has moments and with those structures stretched to each one's own lattice, and take r²SCAN's correction for the mesh. As a second code, VASP repeated r²SCAN's single points on the coarse mesh, at 600 eV and with its own PAW datasets, and takes the same correction. It's left out where its run seems to have lost the guest's moment, or didn't converge.", "search": "As the barrier was high, each potential led a search of its own. In the one that is kept, the potential found 41 forms and tried 220 paths between them. Over both, r²SCAN made 59 relaxations, screened the saddles that could matter by single points, and made 48 climbing-image elastic bands, from bent starts. No saddle's vibrations were calculated. The search allows one vacancy, within 5.5 Å of the guest, and at most one host atom on a wrong site, so it leaves out clusters of vacancies. This is diffusion through the perfect lattice, while in a real film grain boundaries are often much faster.", "definitions": "The migration barrier is the highest saddle of the lowest path found on which the guest can travel without end, over the defect's lowest form. The pair has to travel as a whole, so the vacancy must also get round the guest, or leave it and come back. A binding energy is positive where the two attract. The activation energies are the highest saddle over the lone guest on its site, with and without the cost of making the vacancy, and hold at low temperature while few guests are paired. But where a vacancy costs less than the binding energy, most guests on these sites are paired in equilibrium, so the one with equilibrium vacancies counts from the pair, and equals the migration barrier. Clusters aren't allowed for. A guest that prefers another sort of site has to pay that difference too. A removed host atom goes to a reservoir at either of two limits. Each is where the host meets that pure element (body-centred cubic Nb; N₂ gas) or, if that comes first, where the other element's vacancies cost nothing. Each method has its own limits, which are named as in r²SCAN. These are outer bounds, which ignore antisites, the host's other compounds and any that the guest would form. A relaxation volume is by how much the defect would swell the crystal at a fixed shape (which the bulk modulus also assumes), and directions are on the conventional cell's three axes.", "known_errors": "Against measurements, the main method's activation energies with equilibrium vacancies, taken at a pure element's chemical potential or midway between the two and not at these records' narrower limits, were 51% off on average (2.25 eV, and at worst 101% too high, for Mo in MoSi₂) for 10 cases in TiC, ZrC, NbC, NiAl, MoSi₂, TiSi₂, CoSi₂ and TiN, and 9 were too high. That misses our mark for the values. The other functionals erred alike. The cell's size and the search's limits explain a part. The rest, which wasn't tested, is probably that real samples are off stoichiometry, and diffuse by clusters of defects or along boundaries. So diffusion in a real film may be many decades faster. The barrier wasn't checked apart from the other terms. In tests, a final mesh 1.6 times as dense moved 9 barriers by 0.01 eV on average (0.4% of their size, and 0.03 eV at most), and 21 vacancies' formation energies by 0.03 eV on average (1.4% of their size, and 0.13 eV at most). Cells of twice the size moved 14 barriers by 0.09 eV on average (3.0% of their size, and 0.39 eV at most), and 12 vacancies' formation energies by 0.07 eV on average (2.3% of their size, and 0.29 eV at most). VASP in our DFT code's place moved 7 barriers by 0.01 eV on average (0.3% of their size, and 0.02 eV at most), and 4 vacancies' formation energies by 0.01 eV on average (0.3% of their size, and 0.02 eV at most). The search can miss a lower path or form. Of 53 routes that a test searched again, twice as hard and with other potentials, 4 ended with a saddle or a resting form over 0.1 eV lower, and 2 with one that much higher, by up to 23% of the barrier. Binding energies are less sure in proportion. The denser mesh moved 7 of them by 0.03 eV on average (9% of their size, and 0.06 eV at most), and the larger cells moved 10 by 0.04 eV (10%, and 0.14 eV at most).", "host": {"name": "Nb₂N", "structure": "ε-Fe₂N type, a hexagonal metal with half its octahedral holes filled", "space_group": "P-31m (162)", "r²SCAN lattice constants, Å": [5.304, 5.304, 4.977], "r²SCAN bulk modulus, GPa": 270, "supercell": "108 sites, at least 11.72 Å from their images", "formation energy, eV per atom": {"r²SCAN": -1.05, "PBEsol": -1.07, "RPBE": -0.81, "optB86b-vdW": -1.05, "r²SCAN in VASP": -1.06}, "r²SCAN mean Bader charges, e": {"Nb": 0.89, "N": -1.78}, "r²SCAN chemical potentials, in eV from the pure elements'": {"Nb-rich": {"Nb": 0.0, "N": -3.15}, "N-rich": {"Nb": -1.58, "N": 0.0}}}, "values": {"migration barrier, eV": {"r²SCAN": 3.27, "PBEsol": 3.31, "RPBE": 3.12, "optB86b-vdW": 3.18, "r²SCAN in VASP": 3.27}, "vacancy's formation energy, eV": {"against pure Nb": {"r²SCAN": 2.93, "PBEsol": 3.18, "RPBE": 2.66, "optB86b-vdW": 3.1, "r²SCAN in VASP": 2.93}, "Nb-rich": {"r²SCAN": 2.93, "PBEsol": 3.18, "RPBE": 2.66, "optB86b-vdW": 3.1, "r²SCAN in VASP": 2.93}, "N-rich": {"r²SCAN": 1.35, "PBEsol": 1.58, "RPBE": 1.44, "optB86b-vdW": 1.52, "r²SCAN in VASP": 1.34}}, "activation energy with equilibrium vacancies, eV": {"Nb-rich": {"r²SCAN": 5.3, "PBEsol": 5.74, "RPBE": 5.0, "optB86b-vdW": 5.49, "r²SCAN in VASP": 5.31}, "N-rich": {"r²SCAN": 3.73, "PBEsol": 4.13, "RPBE": 3.78, "optB86b-vdW": 3.91, "r²SCAN in VASP": 3.72}}, "binding energy of the lowest pair, eV": {"r²SCAN": 0.9, "PBEsol": 0.75, "RPBE": 0.78, "optB86b-vdW": 0.79, "r²SCAN in VASP": 0.89}, "activation energy at a fixed concentration of vacancies, eV": {"r²SCAN": 2.37, "PBEsol": 2.56, "RPBE": 2.34, "optB86b-vdW": 2.39, "r²SCAN in VASP": 2.38}, "r²SCAN binding energy of a pair 5.3 Å apart, partly with the quicker settings, eV": 0.06, "the path's highest hop that moves the guest": {"in which": "an atom of Nb moves 2.94 Å", "its top over the lowest pair, eV": {"r²SCAN": 3.27, "PBEsol": 3.24, "RPBE": 3.12, "optB86b-vdW": 3.18, "r²SCAN in VASP": 3.27}}, "directions": "That barrier is for travel within the (0 0 1) plane or any equivalent. A vacancy that goes further than 5.5 Å from the guest wasn't tried, and might open more directions at that barrier.", "migration barrier in all three dimensions (an upper bound), eV": {"r²SCAN": 3.36, "PBEsol": 3.31, "RPBE": 3.15, "optB86b-vdW": 3.22, "r²SCAN in VASP": 3.36}, "agreement": "r²SCAN, PBEsol, RPBE and optB86b-vdW put the migration barrier from 3.12 to 3.31 eV, a spread of 6% of r²SCAN's value."}, "rates": {"about": "Each is log₁₀ of a rate in s⁻¹, as ν exp(−E/kT) with that functional's energy. ν is 4.1 THz, the frequency in a sine-shaped well of the limiting hop's r²SCAN height, length and mass. That leaves out the entropy and the number of equivalent hops, which can add two or more decades, and an error of 0.1 eV is 0.75 decades at 400 °C.", "one pair's passages over the highest saddle": {"100 °C": {"r²SCAN": -31.6, "PBEsol": -32.0, "RPBE": -29.6, "optB86b-vdW": -30.4}, "400 °C": {"r²SCAN": -11.9, "PBEsol": -12.1, "RPBE": -10.8, "optB86b-vdW": -11.2}, "800 °C": {"r²SCAN": -2.7, "PBEsol": -2.9, "RPBE": -2.1, "optB86b-vdW": -2.3}}}, "the lowest form, in r²SCAN": {"form": "The guest lies off the sites, 1.57 Å from the nearest. Empty sites: Nb (1.6 Å from the guest), Nb (1.6 Å from the guest).", "guest's nearest atoms' distances, Å": {"N": [2.06], "Nb": [2.55, 2.55]}, "guest's Bader charge, e": -0.22, "guest's Bader volume, Å³": 19.5, "guest's moment, μB": 0.0, "relaxation volume, Å³": -1.8, "atoms around the guest (x y z from it, Å)": "N 0.00 2.06 0.00; Nb -1.80 -1.21 -1.33; Nb 1.81 -1.21 1.33; Nb 1.73 1.88 1.19; Nb -1.73 1.88 -1.20; N 0.04 -1.21 2.59; N -0.04 -1.21 -2.59; Nb -0.86 -2.62 1.25; Nb 0.86 -2.62 -1.25"}, "the highest saddle, in r²SCAN": {"on a hop in which": "an atom of Nb moves 2.94 Å", "that atom's nearest atoms' distances, Å": {"N": [2.12, 2.19, 2.37], "Ge": [2.54], "Nb": [2.63, 2.74]}, "guest's nearest atoms' distances, Å": {"N": [2.18, 2.37, 2.8], "Nb": [2.54, 2.66, 2.68, 2.69, 2.72]}, "guest's Bader charge, e": -0.45, "guest's Bader volume, Å³": 16.5, "guest's moment, μB": 0.0, "relaxation volume, Å³": -0.2, "atoms around the guest (x y z from it, Å)": "N 1.34 -0.06 -1.71; N -1.58 1.49 0.96; Nb -2.51 -0.32 -0.27; Nb 0.38 1.50 2.16; Nb 0.38 -1.58 2.13; Nb 2.21 1.48 -0.41; Nb 2.17 -1.60 -0.39; N -1.50 -1.62 -1.72; Nb -0.59 2.86 -0.35; Nb -0.59 -3.00 -0.40; Nb -2.23 0.06 2.33; Nb 0.36 1.43 -2.89; Nb 0.37 -1.59 -2.85; N 1.24 -3.10 0.85"}, "path": {"about": "Energies here are r²SCAN's with the quicker settings, over form A, which is the lowest with the final ones. These hops can be repeated without end, and each round advances the guest by 2.65 Å along [1 0 0] on average.", "forms": {"A": {"energy, eV": 0.0, "form": "The guest lies off the sites, 1.57 Å from the nearest. Empty sites: Nb (1.6 Å from the guest), Nb (1.6 Å from the guest)."}, "B": {"energy, eV": 1.21, "form": "The guest lies off the sites, 1.43 Å from the nearest. Empty or shared sites: N (1.4 Å from the guest), Nb (1.4 Å from the guest), Nb (1.6 Å from the guest). An atom of N (3.0 Å from the guest) lies off the sites, 1.95 Å from an atom of Nb."}, "C": {"energy, eV": 1.68, "form": "The guest lies off the sites, 1.19 Å from the nearest. Empty or shared sites: N (1.2 Å from the guest), Nb (1.3 Å from the guest), Nb (1.9 Å from the guest). An atom of N (2.0 Å from the guest) lies off the sites, 1.99 Å from an atom of Nb."}, "D": {"energy, eV": 0.61, "form": "The guest is on a site of Nb, 0.42 Å from its centre. Empty site: Nb (2.7 Å from the guest)."}, "E": {"energy, eV": 0.47, "form": "The guest lies off the sites, 1.0 Å from the nearest. Empty sites: Nb (1.0 Å from the guest), Nb (2.1 Å from the guest)."}, "F": {"energy, eV": 0.76, "form": "The guest is on a site of Nb, 0.31 Å from its centre. Empty site: Nb (2.8 Å from the guest)."}, "G": {"energy, eV": 0.36, "form": "The guest is on a site of Nb, 0.18 Å from its centre. Empty site: Nb (3.0 Å from the guest)."}, "H": {"energy, eV": 0.17, "form": "The guest lies off the sites, 1.52 Å from the nearest. Empty sites: Nb (1.5 Å from the guest), Nb (1.5 Å from the guest)."}}, "hops": [{"from": "A", "to": "B", "in which": "an atom of N moves 1.67 Å", "top, eV": 1.76}, {"from": "B", "to": "C", "in which": "an atom of Nb moves 3.09 Å and the guest moves 1.36 Å", "top, eV": 3.12}, {"from": "C", "to": "D", "in which": "an atom of N moves 1.61 Å", "top, eV": 2.06}, {"from": "D", "to": "E", "in which": "an atom of Nb moves 2.94 Å", "top, eV": 3.23}, {"from": "E", "to": "F", "in which": "the guest moves 1.86 Å", "top, eV": 0.8}, {"from": "F", "to": "G", "in which": "an atom of Nb moves 2.92 Å", "top, eV": 3.03}, {"from": "G", "to": "H", "in which": "the guest moves 1.52 Å", "top, eV": 0.55}, {"from": "H", "to": "G", "in which": "the guest moves 1.52 Å", "top, eV": 0.55}, {"from": "G", "to": "F", "in which": "an atom of Nb moves 2.92 Å", "top, eV": 3.03}, {"from": "F", "to": "E", "in which": "the guest moves 1.86 Å", "top, eV": 0.8}, {"from": "E", "to": "D", "in which": "an atom of Nb moves 2.94 Å", "top, eV": 3.23}, {"from": "D", "to": "C", "in which": "an atom of N moves 1.61 Å", "top, eV": 2.06}, {"from": "C", "to": "B", "in which": "an atom of Nb moves 3.09 Å and the guest moves 1.36 Å", "top, eV": 3.12}, {"from": "B", "to": "A", "in which": "an atom of N moves 1.67 Å", "top, eV": 1.76}]}, "run_times": ["r²SCAN relaxation of the perfect supercell, in our DFT code (108 atoms): 61 s on 16 vCPUs (AMD EPYC).", "r²SCAN single points at the full cutoff, on the fine mesh with a search for lower electronic states, and on the coarse mesh, in our DFT code, 2 runs (107 to 108 atoms): 606 to 679 s each on 16 vCPUs (AMD EPYC).", "single points in PBEsol, RPBE, optB86b-vdW, in our DFT code, 2 runs (107 to 108 atoms): 134 to 146 s each on 8 vCPUs (AMD EPYC).", "relaxations of a reference crystal or molecule in each functional, in our DFT code, 8 runs (1 to 9 atoms): 7 to 87 s each on 8 vCPUs (AMD EPYC).", "a search for forms and paths with the learned potential PET-OMat-S 1.0, which only proposes structures (107 atoms): 1,685 s on 8 vCPUs (AMD EPYC).", "a stretch of the search for the lowest path, which is many r²SCAN relaxations and elastic bands, in our DFT code, 2 runs (107 atoms): 229 to 818 s each on one H100.", "a search for forms and paths with the learned potential PET-MAD-S 1.6, which only proposes structures (107 atoms): 2,497 s on 8 vCPUs (Intel Xeon).", "r²SCAN single points at the full cutoff, on the fine mesh with a search for lower electronic states, and on the coarse mesh, in our DFT code, 8 runs (107 to 108 atoms): 32 to 48 s each on one H100.", "single points in PBEsol, RPBE, optB86b-vdW, in our DFT code, 2 runs (107 to 108 atoms): 13 to 39 s each on one H100.", "a search for single sites' forms with the learned potential PET-OMat-S 1.0, which only proposes structures, 2 runs (107 to 108 atoms): 73 to 229 s each on 4 vCPUs (AMD EPYC, Intel Xeon).", "r²SCAN relaxations of one site, in our DFT code, 2 runs (107 to 108 atoms): 107 to 442 s each on 8 vCPUs (AMD EPYC, Intel Xeon 6975P-C)."]}